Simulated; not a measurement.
{"property": "core-level binding energies and their shifts (XPS)", "surface": "bare NiSi(010), in the setting Pnma, whose b is the shortest axis", "species": "F2 (fluorine), after a reaction on the surface. It is split into 2 × F (bonded to the surface's Si). Within the adsorbate 1 F–F bond opened.", "structure_from": "r²SCAN+rVV10 in our DFT code relaxed it, after a search with a learned potential. That search was for the whole adsorbate and met this product on the way, so other products may lie lower, and the barrier to it wasn't calculated. In that functional it lies at -9.40 eV from the clean slab and the free adsorbate.", "series": ["Core levels of the products of the adsorption of the halogens on bare NiSi(010), in the setting Pnma, whose b is the shortest axis, changing the halogen", "Core levels of the products of the adsorption of fluorinating gases on bare NiSi(010), in the setting Pnma, whose b is the shortest axis, changing the gas", "Core levels of the products of the adsorption of F2 on bare silicides and aluminides, changing the compound"], "slab": "The slab was cut from the bulk crystal, with 5 atomic layers. The lowest 2 are held at the bulk's places. Here its cell has 40 Ni, 40 Si and 2 F in all, on 1.13 nm², which makes 0.89 of the added species per nm². This five-layer slab takes a (1×2) distortion of up to 0.5 Å, which is calculated and not a measured one, and an adsorbate can change it. The clean face is metastable, as a rearranged form of a slab of 80 atoms lies about 0.1 eV lower in r²SCAN+rVV10.", "definition": "A binding energy is the energy that takes one electron out of that atom's core shell, with the other electrons relaxed and the nuclei held, as in the main line of an X-ray photoelectron spectrum (XPS). It counts from the Fermi level. For a shift from a gas, the clean face's work function is added. A shift is this line less the other, so that a positive one is a higher binding energy. Its initial-state part is the change in the depth of the shell's Kohn–Sham level without a hole, and its final-state part is the rest, which is negative where the hole is better screened. Satellites, multiplets and vibrations are left out.", "method": "Plane-wave PAW DFT in VASP 6.6.1, in r²SCAN, RPBE and PBEsol, all on that one structure, with a cutoff of 450 eV, real-space projectors, Gaussian smearing of 0.15 eV, a shifted 3×3 mesh, and the Coulomb kernel cut off across the vacuum. The PAW files are Ni, Si_GW and F. Each energy is the difference of two self-consistent total energies, with and without the hole (ΔSCF). The hole is spherical and has no spin, and the rest of the core is frozen. The runs have no spin. The electron goes to the Fermi level. Our own classical correction, for a charge and its mirror image with the calculated dipole, takes out the repulsion of the hole's periodic images. Charges are Bader's, from critic2, and count the hole's own. They're only a rough guide to a shift, since a hole makes its atom's basin swell, and the border between two atoms of one element moves easily. So a species' gain of Bader electrons overstates what the hole draws from the slab, most of all where its atom is bonded to the surface. A bond here is a distance within about 0.4 Å of the sum of two covalent radii.", "scale": "The calculation gives only differences, so each functional is made to match one measured line of each element, which no shift depends on: F 1s at 694.31 eV in HF gas (as given by Beach, 1985); Si 2p3/2 at 107.1 eV in SiH4 gas (our estimate from the 107.3 eV that Ozaki et al., 2016 give for Si 2p, which we take for the doublet's centre); Ni 2p3/2 at 852.8 eV from the Fermi level in NiAl (as given by Hsu et al., 1988).", "known_errors": "Our lab check was on faces of metals, clean and with atoms or small molecules. r²SCAN missed 19 measured shifts of the substrate's own top atoms by 0.07 eV on average, or 20% of their mean size (RPBE by 0.06 eV and PBEsol by 0.06 eV), and by 0.1 at most, and had the right sign in 15 of the 15 of 0.2 eV or more. It missed 34 binding energies by 0.20 eV on average, or 0.05% (RPBE by 0.26 eV and PBEsol by 0.27 eV), and by 0.7 at most. In a change of those from one species or surface to another it missed by 0.29 eV, or 23% of the changes' mean size. That met our own marks. It had no case like this one, with such a species on this sort of substrate, so these values' errors may be larger. The scale of Ni is set in a metallic crystal, and carries over to other materials less well. On such scales r²SCAN's binding energies of gases were off from measurements by -0.1 to +0.1 eV for Sn, -1.2 to -0.3 eV for Ti, -1.1 to -0.3 eV for Cr, +0.3 to +0.4 eV for Fe and +0.2 to +0.9 eV for Co (at most 0.3%), and no other element was tested. A distance between such a line and another element's has that error too, and shifts between like compounds should be surer. On the molecules by which we chose the PAW files, r²SCAN's shifts differed on average from those of all-electron PySCF, whose whole core relaxes, by 0.03 eV for F (3%; 8 molecules; 0.01 eV in the final-state part alone), 0.18 eV for Si (7%; 6 molecules; 0.11 eV in the final-state part alone) and 0.08 eV for Ni (8%; 3 molecules; 0.23 eV in the final-state part alone). In tests on Al, Cu or Ru, a line moved by 0.02 eV on average and 0.07 at most with the holes twice as far apart, at the same coverage (6 holes, in PBEsol); by 0.01 eV on average and 0.02 at most with a finer k-mesh (6 holes, in PBEsol); by 0.04 eV on average and 0.14 at most with a cutoff of 600 eV and exact projectors (6 holes, in r²SCAN). At the top of a tall species the holes' distance moved one by 0.11 eV. No thicker slab of a metal was tested. No shift of a surface species from a free molecule was checked against measurements, and such a one also has the error of the face's vacuum level. The lines are for this coverage, and include the field of the species in the other cells. In three PBEsol tests outside metals, a quarter of the coverage moved a line by 0.14 to 0.37 eV, or 14 to 27% of the species' change to the vacuum level. A line also depends on its structure: bonds 0.02 Å shorter moved one molecule's Hf 4f by 0.22 eV.", "substrate": {"about": "Its own lines are of a hole in a supercell of 96 atoms of the bulk crystal, at the slab's calculated lattice. The scales' crystals have lattices of their own, so even a pure metal's line can differ a little from the one that sets its scale.", "binding_energy_eV": {"Ni 2p3/2": {"r²SCAN": 853.74, "RPBE": 853.68, "PBEsol": 853.66}, "Si 2p3/2": {"r²SCAN": 99.57, "RPBE": 99.68, "PBEsol": 99.77}}, "clean_face's_work_function_eV": {"r²SCAN": 4.72, "RPBE": 4.54, "PBEsol": 4.73}, "work_function_with_the_species_in_r²SCAN_eV": 5.12}, "lines": [{"line": "F 1s", "atom": "F1", "which_is": "F, bonded to Si of the surface", "atoms_like_it_with_itself": 2, "bond_lengths_ang": {"surface Si": [1.6]}, "height_over_the_clean_face's_outermost_heavy_atom_ang": 1.6, "binding_energy_eV": {"r²SCAN": 684.99, "RPBE": 684.94, "PBEsol": 685.01}, "shifts": [{"from": "free F2's F bonded to F", "eV": {"r²SCAN": -7.04, "RPBE": -7.19, "PBEsol": -7.1}, "initial-state_part_in_r²SCAN_eV": -3.22, "final-state_part_in_r²SCAN_eV": -3.82}], "in_r²SCAN": {"bader_charge_without_and_with_the_hole_e": [-0.86, -0.08], "species'_gain_of_bader_electrons_with_the_hole": 0.24, "correction_for_the_hole's_images_already_included_eV": -0.02}}, {"line": "Si 2p3/2", "atom": "Si2", "which_is": "surface Si bonded to 4 Ni and Si, and to F of the species", "atoms_like_it_with_itself": 2, "bond_lengths_ang": {"Ni": [2.26, 2.39, 2.42, 2.44], "Si": [2.48], "species F": [1.6]}, "height_over_the_clean_face's_outermost_heavy_atom_ang": 0.1, "binding_energy_eV": {"r²SCAN": 100.02, "RPBE": 100.07, "PBEsol": 100.15}, "shifts": [{"from": "the substrate's own line", "eV": {"r²SCAN": 0.45, "RPBE": 0.39, "PBEsol": 0.39}, "initial-state_part_in_r²SCAN_eV": 0.17, "final-state_part_in_r²SCAN_eV": 0.28}], "in_r²SCAN": {"bader_charge_without_and_with_the_hole_e": [1.07, 0.41], "correction_for_the_hole's_images_already_included_eV": 0.0}}], "agreement_of_the_functionals": {"shifts_whose_sign_they_agree_on": 2, "shifts_whose_sign_they_disagree_on": 0, "their_mean_span": "0.11 eV, or 3% of the shifts' mean size"}, "clean_face's_top_atoms'_binding_energies_in_r²SCAN_eV": ["Si bonded to 4 Ni and Si, 0.0 Å deep: 98.99", "Si bonded to 5 Ni, 0.0 Å deep: 99.49", "Si bonded to 6 Ni and Si, 1.7 Å deep: 99.35"], "structure": {"about": "In Å, with z along the outward normal. The atoms with lines are numbered, and the rest of the species and the slab's nearest atoms follow.", "cell_ang": [[10.179, 0.0, 0.0], [0.0, 11.095, 0.0], [0.0, 0.0, 19.0]], "atoms": ["F1 0.00 0.00 0.00", "Si2 -0.36 -0.59 -1.45", "F -2.59 1.47 0.05", "Si -2.90 2.05 -1.42", "Ni -2.04 -2.08 -1.59", "Ni -1.91 0.44 -2.94", "Ni 0.51 -2.84 -1.69", "Ni 0.61 1.04 -2.99", "Si 1.52 -1.17 -2.97", "Si -1.06 -3.05 -3.28", "Ni -4.58 3.55 -1.58", "Si -0.32 -0.09 -4.77", "Ni -2.03 4.30 -1.69", "Si 2.18 2.14 -1.61", "Ni -4.46 1.03 -2.89", "Si -3.53 -1.18 -3.01", "Si -1.03 2.63 -2.97"]}, "run_times": ["the ground state of a slab in VASP, in PBEsol and then RPBE and then r²SCAN (82 atoms): 1,143 s on 16 vCPUs (AMD EPYC).", "a core hole of a slab in VASP, in PBEsol and then RPBE and then r²SCAN, 2 runs (82 atoms): 1,207 to 1,407 s each on 16 vCPUs (AMD EPYC)."]}